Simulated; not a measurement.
{"formula": "K2HgCl2F2", "space_group": "Pbam", "property": "band gap", "method": {"name": "HSE06, without phonons or spin–orbit coupling, but for the values that name the coupling", "program": "dft", "known_error": "In our tests on 150 semiconductors to which it gave 1 to 4 eV, HSE06 missed the measured gap by 0.3 eV on average, and was up to about 1 eV too narrow in ionic ones."}, "notes": ["The change that spin–orbit coupling makes to the gap is from HSE06 made self-consistent with it."], "caution": "The crystal's structure or ground state is in some doubt; see the notes after the results.", "structure": {"cell": {"a": 7.023, "b": 11.944, "c": 3.78}, "sites": [["K", "4g", 0.1202, 0.2915, 0], ["Hg", "2b", 0, 0, 0.5], ["Cl", "4g", 0.2448, 0.5445, 0], ["F", "4h", 0.0995, 0.8118, 0.5]], "relaxed_in": "r²SCAN", "starting_structure": "a calculated one, made by putting other elements into a structure from the Materials Project or the Crystallography Open Database and relaxing it with the learned potential PET-OMat"}, "values": {"band_gap_eV": 3.91, "gap_type": "direct", "valence_top_at": "Γ", "conduction_bottom_at": "Γ", "least_direct_gap_eV": 3.91, "band_gap_with_spin_orbit_eV": 3.87, "least_direct_gap_with_spin_orbit_eV": 3.87}, "ground_state": {"method": "r²SCAN", "program": "dft", "energy_above_hull_meV_per_atom": 6, "band_gap_eV": 3.06, "band_gap_with_spin_orbit_eV": 3.02, "magnetic_order": "none"}, "notes_on_the_results": {"notes": ["The remaining notes are on the crystal's structure and ground state.", "The crystal lies 6 meV per atom above another structure of this formula, one from Alexandria in space group I4/mmm."]}, "run_times": {"this_property": ["HSE06 single point with band energies (14 atoms, 20 k-points, bands at 6 k-points): 11 s on 16 vCPUs (AMD EPYC).", "HSE06 single point (14 atoms, 18 k-points): 7 s on 16 vCPUs (AMD EPYC).", "HSE06+SOC single point (14 atoms, 18 k-points): 36 s on 16 vCPUs (AMD EPYC).", "Together these used 14 vCPU-minutes."]}}